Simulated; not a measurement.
{"formula": "Li3SnV4O12", "space_group": "P1", "property": "Mössbauer parameters", "of": {"nucleus": "119Sn"}, "method": {"name": "r²SCAN", "program": "dft", "known_error": "In our tests its isomer shifts missed 27 measured ones by 0.12 mm/s on average, and its splittings were typically a quarter off, and too large for tin(II)."}, "notes": ["The parameters are for atoms at rest. Velocities are for the γ ray of 23.87 keV. They are calculated without the U, on the structure and in the magnetic order that r²SCAN+U gave. The splitting has the sign of eQVzz, for the excited level's tabulated quadrupole moment Q of −132 mb (Stone, IAEA, INDC(NDS)-0833, 2021).", "The hyperfine field rests on the calculated magnetic order, leaves out its orbital and dipolar parts, and isn't given as a value. At Sb in Pd₂MnSb it was 15% too large (Phys. Rev. C 13, OSTI 7362589).", "The isomer shift is against CaSnO₃ or SnO₂, from the density at the nucleus by a straight line that is fitted to the measured shifts of 27 sites. How well it ranks similar crystals hasn't been tested.", "Spin–orbit coupling is left out, which can move the gradients at and beside Sn. In our tests it moved some heavy elements' by next to nothing, and Bi's in Bi₂Se₃ by over half.", "The gradients are those of the magnetic state, whose order, uneven filling of the orbitals or slight distortion can give a site a gradient or an asymmetry that the structure's symmetry forbids.", "The remaining notes are on the crystal's structure and ground state.", "r²SCAN+U can choose the wrong magnetic order, or give one to a crystal that really has none.", "A U can give moments to a compound with one d electron that really has none, as it does the metal SrVO₃, and VO₂, whose ions really pair."], "caution": "The crystal's structure or ground state is in some doubt; see the notes after the results.", "values": {"sites": {"Sn": {"isomer_shift_mm_per_s": 0.28, "quadrupole_splitting_mm_per_s": -0.49, "Vzz_1e21_V_per_m2": 5.57, "asymmetry": 0.59, "Vzz_axis": "at 72° to its shortest bond (to O)", "contact_hyperfine_field_T": null}}}, "structure": {"cell": {"a": 5.059, "b": 5.401, "c": 7.284, "alpha": 84.9, "beta": 89.52, "gamma": 89.54}, "sites": [["Li", "1a", 0, 0, 0], ["Li", "1a", 0.0041, 0.0019, 0.4993], ["Li", "1a", 0.4875, 0.4782, 0.4984], ["Sn", "1a", 0.4983, 0.4848, 0.9986], ["V", "1a", 0.0115, 0.576, 0.7713], ["V", "1a", 0.4732, 0.0351, 0.3023], ["V", "1a", 0.5201, 0.0648, 0.7801], ["V", "1a", 0.9785, 0.5527, 0.2981], ["O", "1a", 0.1126, 0.6086, 0.5467], ["O", "1a", 0.1874, 0.9068, 0.2444], ["O", "1a", 0.2013, 0.2911, 0.866], ["O", "1a", 0.3009, 0.7799, 0.8702], ["O", "1a", 0.3209, 0.4146, 0.2443], ["O", "1a", 0.381, 0.0987, 0.5359], ["O", "1a", 0.6135, 0.1117, 0.0585], ["O", "1a", 0.677, 0.4081, 0.7468], ["O", "1a", 0.6817, 0.7888, 0.3568], ["O", "1a", 0.8024, 0.9088, 0.7379], ["O", "1a", 0.8166, 0.2927, 0.364], ["O", "1a", 0.8655, 0.6105, 0.0452]], "relaxed_in": "r²SCAN+U (U = 1 eV on V)", "starting_structure": "a calculated one from the Alexandria database"}, "ground_state": {"method": "r²SCAN+U", "program": "dft", "energy_above_hull_meV_per_atom": 67, "magnetic_order": "ferromagnetic"}, "notes_on_the_results": {"notes": ["At Sn the calculation gives a contact hyperfine field of +32.4 T, counted as positive along the crystal's net spin moment.", "By Löwdin's projections, Sn's valence shell holds 0.84 s and 1.50 p electrons, of which the p orbital along the axis of Vzz holds 0.49 electrons, and the two across it 0.50 each on average. These counts move charge from anions to cations, so they compare only between sites with like neighbours, and to about 0.03 electron. In our tests an imbalance of under 0.2 electron followed the gradient poorly. In a few test crystals an s electron was worth about +3.6 mm/s of shift, and a p electron −0.4.", "The remaining notes are on the crystal's structure and ground state.", "The electrons with a U may settle in several states, and this is the lowest that a search found in this cell."]}, "run_times": {"this_property": ["r²SCAN single point, 3 runs (20 atoms, spin-polarised): from 29 s (54 k-points) to 91 s (200 k-points) on 16 vCPUs (Intel Xeon), summing to 3.4 min.", "r²SCAN single point with electric field gradients (20 atoms, 200 k-points, spin-polarised): 74 s on 16 vCPUs (Intel Xeon).", "Together these used 73 vCPU-minutes."]}}